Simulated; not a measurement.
{"formula": "Nd2(CN2)3", "space_group": "C2/m", "property": "refractive index and optical absorption", "method": {"name": "r²SCAN by independent particles, moved to HSE06's gap, without excitons, local fields, phonons or spin–orbit coupling", "program": "our DFT code", "known_error": "We have no test with 4f electrons held in the core, and in our tests on 54 other crystals with direct gaps over 1.2 eV, it missed the refractive index measured below the gap by 3% on average."}, "notes": ["Local fields, which are strong in a molecule or a molecular ion, would lower the index most along its bonds, and can halve the birefringence. The 4f electrons of Nd are held in the core, so every transition from or to them is missing, and the real crystal can absorb light below these onsets.", "The onsets share the error of HSE06's gap. In our tests on six semiconductors with 4f electrons in the core, HSE06's gap was narrower than the measured one, mostly an edge of absorption, by 0.35 eV on average and by up to 0.6.", "Coordinates of k are in the reciprocal axes of the conventional cell.", "The remaining notes are on the crystal's structure and ground state.", "Nd is calculated as trivalent, with its 4f electrons held in the core, so their moment and levels are left out. Its PAW file is pslibrary's, regenerated with an added f projector that was set by agreement with VASP.", "The gap in r²SCAN is usually too narrow, but the 4f levels that are left out, above all Pr's and Tb's, can really lie inside a wide gap, and make the real one narrower still."], "caution": "The crystal's structure or ground state is in some doubt; see the notes after the results.", "values": {"refractive_index_at_long_wavelengths": 2.07, "electronic_permittivity": 4.27, "refractive_index_at_589_nm": 2.13, "refractive_index_at_589_nm_by_polarisation": {"along b": 1.81, "at 3° from a": 1.86, "nearly perpendicular to the ab plane": 2.63}, "birefringence_at_long_wavelengths": 0.731, "birefringence_at_589_nm": 0.82, "abbe_number": 22, "onset_of_direct_absorption_at_1_per_μm_eV": 3.69, "onset_above_band_gap_eV": 0.12, "onset_of_direct_absorption_at_10_per_μm_eV": 4.6, "direct_absorption_at_589_nm_per_μm": 0, "efficiency_of_an_ideal_solar_cell_0.5_μm_thick_by_direct_absorption_percent": 0.6}, "structure": {"cell": {"a": 14.833, "b": 3.969, "c": 5.326, "beta": 96.22}, "sites": [["Nd", "4i", 0.1348, 0, 0.5731], ["C", "2a", 0, 0, 0], ["C", "4i", 0.3278, 0, 0.9046], ["N", "4i", 0.011, 0, 0.231], ["N", "4i", 0.3107, 0, 0.6714], ["N", "4i", 0.3418, 0, 0.1328]], "relaxed_in": "r²SCAN", "starting_structure": "a calculated one, made by putting other elements into a structure from the Materials Project or the Crystallography Open Database and relaxing it with the learned potential PET-OMat"}, "ground_state": {"method": "r²SCAN", "program": "our DFT code", "energy_above_hull_meV_per_atom": 0, "magnetic_order_without_4f_moments": "none"}, "notes_on_the_results": {"notes": ["Every transition is moved up by 0.78 eV, which makes the least direct gap 3.69 eV, as in HSE06. The band gap in HSE06 is 3.57 eV, and without phonons nothing is absorbed between the two.", "The transition across r²SCAN's least direct gap, at a point near k = (1, 0.36, 0), is weak: its Kane energy 2|p|²/m is 0.61 eV, as a mean over polarisations. The first transition at that point whose mean Kane energy is 1 eV or more lies 0.94 eV higher.", "Some polarisation reaches 1 per μm at 3.69 eV, and at 4.55 eV all of them do, a spread of 0.87 eV. The first polarisation lies nearly perpendicular to the ab plane and the last along b, 90° apart.", "Up to 11 eV, the mean ε₂, smoothed by 0.1 eV, has peaks of 0.68 at 3.9 eV, 6.1 at 5.7 eV and 6.1 at 6.9 eV.", "The remaining notes are on the crystal's structure and ground state.", "Learned potentials relaxed some other structures of this formula and put them higher, and DFT didn't calculate them, so one may still be lower."]}, "run_times": {"this_property": ["Our DFT code, HSE06 single point with band energies (11 atoms, 72 k-points, bands at 4 k-points): 49 s on 16 vCPUs (Intel Xeon 6975P-C).", "Our DFT code, r²SCAN single point with independent-particle optics (11 atoms, 120 k-points, 76 bands, k·p interpolation between the k-points): 68 s on 4 vCPUs (Intel Xeon).", "Our DFT code, r²SCAN single point with independent-particle optics (11 atoms, 120 k-points, 1 k-point for the optics, 28 empty bands): 22 s on 4 vCPUs (Intel Xeon).", "Together these used 19 vCPU-minutes."]}}